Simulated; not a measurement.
{"formula": "Zr8Ti", "space_group": "I4/mmm", "property": "orbital make-up of the electronic states", "method": {"name": "r²SCAN, with Löwdin's projections of the states", "program": "our DFT code", "known_error": "In our tests on 61 crystals, our DFT code and VASP agreed within 0.05 eV on a centre and 1 point on a share nine times in ten, but another choice of orbitals often changes a share by 10 to 60% of itself, and typically moves a centre by 0.1 eV, or by 0.3 for an early metal's d and 0.7 for a metal's p."}, "notes": ["Our DFT code projects the states on free atoms' orbitals, made orthogonal by Löwdin's method, and our own script averages over energy, so counts and shares are approximate.", "A shell's centre is the mean energy of the middle 80% of its filled states, over all its element's atoms, and its marks are the means around their 10% and 90% points. Its count includes its share of the bonds, so a formally empty shell has one too.", "Energies are from the Fermi level, and states are counted down to −17 eV. A shell may have gaps between its marks, so its centre is a mean and needn't be a level. Weight in a distant band can pull a mark far out, and the centre too.", "Densities of states are of both spins, and are converged to about 5%, except beside narrow peaks and in dips. Those at the Fermi level are averaged over about 0.1 eV, so beside a steep edge they take in its tail.", "The rest of the states lies in shells that aren't named, such as most elements' outer s, or in no orbital, as between the atoms. Most metals' empty p shells aren't projected on, so their neighbours' counts and shares take in part of that weight."], "values": {"filled_shells": {"Zr 4d": {"electrons_per_atom": 3.1, "centre_eV": -1.4, "lower_mark_eV": -2.7, "upper_mark_eV": -0.3}, "Ti 3d": {"electrons_per_atom": 2.7, "centre_eV": -1.14, "lower_mark_eV": -2.4, "upper_mark_eV": -0.2}}, "states_at_the_fermi_level_per_eV_per_atom": 1.47, "mean_states_per_eV_per_atom_in_ranges_from_the_fermi_level": {"−1.5 to 0 eV": 1.23, "−0.3 to 0 eV": 1.44, "0 to 0.3 eV": 1.45, "0 to 1.5 eV": 1.45}, "shares_at_the_fermi_level_percent": {"Zr 4d": 74, "Ti 3d": 11, "the rest": 15}, "states_at_the_fermi_level_per_eV_per_atom_of_its_element": {"Zr 4d": 1.22, "Ti 3d": 1.51}}, "structure": {"cell": {"a": 9.546, "c": 4.472}, "sites": [["Zr", "8h", 0.3376, 0.3376, 0], ["Zr", "8i", 0.3308, 0, 0], ["Ti", "2a", 0, 0, 0]], "relaxed_in": "r²SCAN", "starting_structure": "a calculated one from the Alexandria database"}, "ground_state": {"method": "r²SCAN", "program": "our DFT code", "energy_above_hull_meV_per_atom": 85, "magnetic_order": "none"}, "notes_on_the_results": {"notes": ["Within 1.5 eV of the Fermi level the density of states, per eV and atom and averaged over about 0.1 eV, is highest (1.75) at +1.40 eV. Within 1.5 eV of the Fermi level it is lowest (1.01) at −1.30 eV."]}, "run_times": {"this_property": ["Our DFT code, r²SCAN single point with density of states (9 atoms, 9×9×9 k-mesh, 16×16×16 k-mesh for the density of states): 35 s on 16 vCPUs (AMD EPYC)."]}}